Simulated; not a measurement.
{"formula": "InAlP2", "space_group": "P-4m2", "property": "a dopant's or impurity's charge states, levels and formation energy", "of": {"defect": "Ce on Al's site"}, "series": ["Guests on Al's site in InAlP2 (P-4m2)", "Ce on Al's site in different crystals"], "results": {"r²SCAN": {"method": {"name": "r²SCAN supercell at one k-point, searched from several starting structures in PBEsol, corrected for its size, and set against HSE06's band edges, with the energies of the states that are stable or nearly so from a larger supercell of 96 atoms", "program": "VASP 6.6.1 for the supercells and the alignment of the band edges, and our DFT code for the host's permittivities, gap in HSE06 and competing phases, with our own scripts for the search, the relaxations and the size correction", "known_error": "Levels of a 4f shell weren't checked against measurement. In r²SCAN, Eu's lay 1.1 and 2.9 eV nearer the valence band, in two crystals, than an empirical model of spectra puts them. Formation energies were checked only for 8 interstitial 3d metals in Si, and were 0.43 eV (16%) from measured ones on average, and mostly too low.", "formation_energies": "They are VASP's, all shifted by under 0.01 eV, which is our DFT code's difference from it on single points at a charge of 0, each with its own elements. That is because VASP's PAW files here are lighter."}, "values": {"host_band_gap_in_HSE06_eV": 2.27, "stable_charges": [1, 0], "transition_levels": [{"charges": "+1/0", "above_valence_band_eV": 0.36, "below_conduction_band_eV": 1.91}], "formation_energy_with_fermi_level_at_valence_band_top_eV": {"+1": 1.79, "0": 2.15, "-1": 4.54}, "formation_energy_with_fermi_level_in_mid_gap_eV": 2.15, "growth_for_these_energies": {"favours_the_defect": "most", "chemical_potentials_from_elements_at_0_K_eV": {"Ce": -3.47, "Al": -1.4}, "in_equilibrium_with": ["the phases into which the crystal would decompose, in its place", "solid AlP from the Materials Project", "solid CeP from the Materials Project"]}, "unpaired_electrons": {"+1": 0, "0": 1}}, "bader_charges": {"method": "Bader's partition of r²SCAN's density in our DFT code, on VASP's structures and spins, in units of e. They are usually much smaller than formal charges.", "by_the_cell's_charge": {"+1": {"guest": 1.75, "atom_that_it_replaces": 2.2, "nearest_neighbours": [{"element": "P", "count": 4, "mean_charge": -1.38, "in_the_perfect_crystal": -1.59}]}, "0": {"guest": 1.68, "atom_that_it_replaces": 2.2, "nearest_neighbours": [{"element": "P", "count": 4, "mean_charge": -1.47, "in_the_perfect_crystal": -1.59}]}}}, "second_code": {"method": "Our DFT code repeated the stable states in r²SCAN as single points on VASP's structures and spins, with its own PAW files and its own energies of the elements. It then searched each for a lower electronic state, with the spin free and the atoms held. The structures, the band edges, any change in a larger supercell and any hydrogen-like estimate are taken from the first calculation, so those aren't checked.", "levels_above_valence_band": {"(+1/0)": {"VASP_eV": 0.36, "dft_eV": 0.34, "difference_as_percent_of_the_gap": -0.9}}, "formation_energy_from_the_elements_in_mid_gap": {"VASP_eV": 0.09, "dft_eV": 0.08}, "search_by_charge": {"+1": "It found no state more than 0.05 eV lower.", "0": "It found no state more than 0.05 eV lower."}}, "g0w0": {"method": "Our DFT code ran G₀W₀ from r²SCAN, without spin–orbit coupling, on the host's own cell, with a k-mesh of 4×4×3, and on the defect's closed shells, with the supercell's 48 sites and one k-point. A closed shell's quasiparticle gives the level with the atoms held, and our own code corrects that for the cell's size, taking its charge as a point. VASP's energy of the relaxation that follows is added where an electron leaves, and subtracted where one arrives. A level that takes several electrons at once is the mean of its steps. These levels weren't converged in the cell's size or checked against measurements, and a d or f level can depend strongly on the functional from which G₀W₀ starts.", "host's_gap_eV": 2.49, "levels": {"(+1/0)": {"r²SCAN's_level_as_percent_of_HSE06's_gap": 16, "doubt": "Our DFT code warned of this quasiparticle, or it mixes several of r²SCAN's orbitals.", "G₀W₀'s_level_above_its_valence_band_eV": 0.47, "as_percent_of_its_gap": 19, "steps": [{"from_charge": 1, "to_charge": 0, "G₀W₀'s_level_with_the_atoms_held_eV": 0.67, "r²SCAN's_relaxation_energy_eV": 0.24, "change_in_a_larger_supercell_eV": 0.04}]}}}}, "HSE06": {"method": {"name": "HSE06 supercell at one k-point, with the atoms relaxed from where r²SCAN left them after a search in PBEsol, and corrected for its size, with r²SCAN's changes of energy in a larger supercell of 96 atoms", "program": "Our DFT code, after the semilocal runs in VASP 6.6.1, with our own scripts for the search, the relaxations and the size correction", "known_error": "Levels of a 4f shell weren't checked against measurement. In r²SCAN, Eu's lay 1.1 and 2.9 eV nearer the valence band, in two crystals, than an empirical model of spectra puts them."}, "values": {"host_band_gap_eV": 2.27, "stable_charges": [0], "transition_levels": []}}, "DD-RSH-CAM": {"method": {"name": "DD-RSH-CAM supercell at one k-point, with the atoms relaxed from where r²SCAN left them after a search in PBEsol, and corrected for its size, with r²SCAN's changes of energy in a larger supercell of 96 atoms", "program": "Our DFT code, after the semilocal runs in VASP 6.6.1, with our own scripts for the search, the relaxations and the size correction", "known_error": "Levels of a 4f shell weren't checked against measurement. In r²SCAN, Eu's lay 1.1 and 2.9 eV nearer the valence band, in two crystals, than an empirical model of spectra puts them."}, "values": {"host_band_gap_eV": 2.38, "stable_charges": [0], "transition_levels": []}}}, "formation_energy_from_the_elements_in_mid_gap": {"about": "The guest comes from its element at 0 K, and any atom that it replaces returns to its own, so no compound limits their chemical potentials. The Fermi level is in the middle of HSE06's gap, and each method has its own lowest charge there. The elements have r²SCAN's structures and magnetic orders in each method, but for weak moments and moves worth under 0.05 eV, and any change that r²SCAN found in a larger supercell is added in each. Unless it's noted otherwise, the r²SCAN and rev-vdW-DF2 values are VASP's, shifted by our DFT code's difference from it on single points in r²SCAN. The HSE06 value comes from the same code and supercells as its levels, with no dispersion forces. The rev-vdW-DF2 value comes from single points in VASP on r²SCAN's structures and spins, at each charge within 0.5 eV of the lowest in r²SCAN. HSE06's and rev-vdW-DF2's formation energies haven't been checked against measurements. HSE06's value rests on elemental Ce, and a hybrid is poorly suited to a metal with partly filled d bands.", "r²SCAN": {"program": "VASP, shifted towards our DFT code", "charge": 0, "energy_eV": 0.08}, "HSE06": {"program": "our DFT code", "charge": 0, "energy_eV": -0.76, "by_charge_with_fermi_level_at_valence_band_top_eV": {"0": -0.76}}, "rev-vdW-DF2": {"program": "VASP, shifted towards our DFT code", "charge": 0, "energy_eV": 0.8}, "agreement": {"on_the_sign": "they disagree", "spread_eV": 1.56, "spread_as_percent_of_the_mean_size": 285}}, "explaining_quantities": {"about": "These are for the first supercell, and the charges that came out stable, except those whose energy is only an estimate. Each functional relaxes from the last one's structure, and stops once it's predicted to gain under 8 meV more (16 in r²SCAN, after its first step), so distances may be a few hundredths of an Å off its own minimum, or still the last one's. One k-point can split bonds that should be equal, by as much as 6% for a soft centre in a narrow gap, and so a splitting of that size doesn't show a real distortion. A guest's move off its site may be false too. Orbitals are Kohn–Sham ones at the supercell's one k-point, which misses the band edges, and count from that functional's own valence-band top with no correction for the cell's charge, so they aren't transition levels. The nearest atoms needn't all be bonded.", "host_band_edges_on_r²SCAN's_structure_with_the_mean_potentials_aligned": {"r²SCAN": {"valence_band_top_eV": 0.0, "conduction_band_bottom_eV": 1.92}, "HSE06": {"valence_band_top_eV": -0.27, "conduction_band_bottom_eV": 2.0}}, "host_static_permittivity_in_r²SCAN_principal_values": [10.9, 10.9, 11.0], "r²SCAN": {"moments_and_shares": "within VASP's atomic spheres", "nearest_atoms_of_the_replaced_atom_Å": {"P": [2.39, 2.39, 2.39, 2.39]}, "by_charge": {"+1": {"nearest_atoms_Å": {"P": [2.67, 2.68, 2.68, 2.78]}, "guest_off_its_site_Å": 0.44, "largest_move_of_a_host_atom_Å": 0.48, "the_cell's_moment_μB": 0, "highest_filled_orbital": {"eV": -0.38, "percent_on_the_guest": 9}, "lowest_empty_orbital": {"eV": 0.27, "percent_on_the_guest": 98}}, "0": {"nearest_atoms_Å": {"P": [2.77, 2.77, 2.77, 2.78]}, "guest_off_its_site_Å": 0.04, "largest_move_of_a_host_atom_Å": 0.41, "the_cell's_moment_μB": 1, "moment_on_the_guest_μB": 0.95, "highest_filled_orbital": {"eV": 0.7, "percent_on_the_guest": 97}, "lowest_empty_orbital": {"eV": 1.63, "percent_on_the_guest": 100}}}}, "HSE06": {"moments_and_shares": "Hirshfeld's and Voronoi's, in our DFT code", "nearest_atoms_of_the_replaced_atom_Å": {"P": [2.39, 2.39, 2.39, 2.39]}, "by_charge": {"0": {"nearest_atoms_Å": {"P": [2.75, 2.75, 2.76, 2.76]}, "guest_off_its_site_Å": 0.03, "largest_move_of_a_host_atom_Å": 0.39, "the_cell's_moment_μB": 1, "moment_on_the_guest_μB": 1.01, "highest_filled_orbital": {"eV": -0.33, "percent_on_the_guest": 9}, "lowest_empty_orbital": {"eV": 2.56, "percent_on_the_guest": 4}}}}, "DD-RSH-CAM": {"moments_and_shares": "Hirshfeld's and Voronoi's, in our DFT code", "nearest_atoms_of_the_replaced_atom_Å": {"P": [2.39, 2.39, 2.39, 2.39]}, "by_charge": {"0": {"nearest_atoms_Å": {"P": [2.75, 2.76, 2.76, 2.77]}, "guest_off_its_site_Å": 0.03, "largest_move_of_a_host_atom_Å": 0.4, "the_cell's_moment_μB": 1, "moment_on_the_guest_μB": 1.01, "highest_filled_orbital": {"eV": -0.33, "percent_on_the_guest": 4}, "lowest_empty_orbital": {"eV": 2.69, "percent_on_the_guest": 2}}}}}, "structure": {"host": {"relaxed_in": "r²SCAN", "relaxed_by": "our DFT code", "cell": {"a": 4.016, "c": 5.694}, "sites": [["In", "1a", 0, 0, 0], ["Al", "1c", 0.5, 0.5, 0.5], ["P", "2g", 0, 0.5, 0.2724]], "starting_structure": "a calculated one, made by putting other elements into a structure from the Materials Project or the Crystallography Open Database and relaxing it with the learned potential PET-OMat"}, "defect_in_r²SCAN": {"supercell_vectors_Å": [[-4.016, -8.033, -5.694], [4.016, -8.033, 5.694], [-8.033, 4.016, 5.694]], "the_16_nearest_atoms_from_the_guest_by_charge_Å": {"+1": [["P", -0.03, -2.0, 1.78], ["P", -2.33, 0.41, -1.26], ["P", 2.32, 0.45, -1.26], ["P", 0.0, 2.36, 1.47], ["In", 2.05, -1.63, -2.71], ["Al", -0.03, -3.76, 0.21], ["In", -2.1, -1.67, -2.72], ["In", 2.07, -1.66, 3.14], ["In", -2.12, -1.65, 3.16], ["Al", 4.16, 0.41, 0.21], ["Al", -4.17, 0.37, 0.19], ["In", -2.07, 2.45, -2.72], ["In", 2.03, 2.5, -2.72], ["P", 1.98, -3.58, -1.07], ["P", -2.0, -3.61, -1.1], ["In", 1.99, 2.4, 3.03]], "0": [["P", 0.01, -2.31, 1.53], ["P", 0.01, 2.33, 1.49], ["P", -2.32, 0.02, -1.51], ["P", 2.34, 0.04, -1.5], ["Al", 0.03, -4.06, 0.01], ["In", 2.05, -2.01, -2.91], ["In", -2.05, -2.02, 2.92], ["In", 2.08, -2.02, 2.9], ["Al", -0.02, 4.11, 0.0], ["In", -2.07, -2.02, -2.92], ["In", -2.06, 2.09, 2.9], ["In", 2.06, 2.09, 2.9], ["In", -2.06, 2.07, -2.92], ["Al", 4.13, 0.06, 0.0], ["Al", -4.13, 0.02, -0.04], ["In", 2.06, 2.09, -2.91]]}}}, "notes": {"on all the methods": ["Charges from +1 to −1 were calculated, in a supercell of 48 atoms whose images lie 10.6 Å apart. There, at one mean-value k-point, away from Γ, VASP relaxed 36 defect structures with PBEsol, and then, with r²SCAN, the best at each charge that the defect held. A relaxation stops, often at its first step in the second functional, once it is predicted to gain under 4 meV more in the first or 8 meV in the second (16 after its first step), and that gain is counted. One that runs out of steps may have up to 50 meV left. The size correction (after Kumagai and Oba) uses a static permittivity of 10.9 to 11.0 by axis. Of the structures in PBEsol, 20 began from random distortions, at charges of +1, 0 and −1. Where PBEsol left other forms near the best there, the lowest few were relaxed in r²SCAN too. Last, four in PBEsol began from the best structure of a nearby charge. That stage found no clearly lower state that is counted. Since the first supercell's size can decide between close structures, three more of them, at a charge of +1, were relaxed in r²SCAN in a larger one too. No clearly lower state came of that.", "Only the nearest neighbours are listed, so longer bonds may be left out.", "Every value leaves out spin–orbit coupling, which in r²SCAN narrows the host's gap by 0.05 eV (3%).", "The host was relaxed with its symmetry kept. On a coarser k-mesh that both codes took, VASP's gap with the supercell's PAW files differs from our DFT code's in HSE06 by +0.003 eV (+0.1%), and in DD-RSH-CAM by +0.011 eV (+0.5%).", "DD-RSH-CAM's share of exact exchange comes from the electronic permittivity in r²SCAN, and wasn't made self-consistent. Fitted to the screening in the random-phase approximation on r²SCAN's bands, its inverse range is 1.22 Å⁻¹.", "The search can still miss a lower structure. In 91 settled defects of a random sample, twelve further random starting structures at each charge that they held lowered the least energy at some Fermi level by over 0.1 eV in 11, in r²SCAN's first supercell. The median of those falls was 0.4 eV (17% of the gap), and the largest 1.9 eV. Counting unstable charges too, 27 of 424 states fell by over 0.1 eV. This record's values include no such further random structures.", "To scale any error here, 0.1 eV is 4.4% of this crystal's gap in HSE06. The tests and other runs of ours that the methods' notes cite mostly used earlier builds of the programs."], "on r²SCAN": ["Aligned by the mean electrostatic potential, HSE06's valence-band top lies 0.27 eV below r²SCAN's, and its conduction-band bottom 0.08 eV above r²SCAN's, whose gap is 1.92 eV with the supercell's settings. Unless it is said below, a deep level stays put while those edges move, so its depth changes by that edge's shift.", "With r²SCAN, VASP also relaxed the states that are stable or nearly so in a larger supercell, of 96 atoms whose images lie 13.9 Å apart, and corrected them likewise. That changed their energies by +0.03 eV at +1, +0.07 eV at 0 and +0.03 eV at −1. The results include those changes, while the structures and the relaxation that follows a capture are the first cell's. Any other charge takes the change of the nearest one that was repeated. Counting from the valence-band top, the first cell alone gave (+1/0) at 0.32 eV.", "No negative state was found to be stable in the gap (though the crossing (0/−1) lies only 0.12 eV inside the conduction band).", "At a charge of +1, it has 4 P at 2.67 to 2.78 Å, where Al had 4 P at 2.39 Å, and lies 0.4 Å off the site. At a charge of 0, with one unpaired electron and 95% of the atoms' spin on one Ce, it has 4 P at 2.77 Å, where Al had 4 P at 2.39 Å.", "These energies put the crystal 14 meV per atom above its competing phases of other formulas, which is within the functional's error, so it is taken as level with them, which narrows the chemical potentials' range or fixes them.", "Of that relaxation, 0.05 eV is the correction for the cell's size, mostly for the ions' polarisation beyond it. The motion and its forces are only those within the cell. By the forces that set off that motion, the phonons' mean energy is 28 meV. That makes the band 0.19 eV wide at half its height in the cold, and 0.27 eV at 300 K. The two states' parabolas cross 2.9 eV up, which is the classical barrier to capture without light. Any error in HSE06's gap passes into these energies. Stiff modes rule the phonons' mean energy, and far softer ones the atoms' motion, so that Huang–Rhys factor can't be trusted. This isn't the light of a transition within Ce's own d or f shells, which wasn't calculated. In our tests of an earlier version of this method in GaN, emission peaks were 0.15 to 0.9 eV too low, or 4 to 26% of its gap.", "Where Ce has a partly filled d or f shell, its levels are less sure, since r²SCAN misplaces such a shell. Spin–orbit coupling is left out, though it is strong in the f shell of Ce.", "The chemical potentials rest on energies at 0 K in r²SCAN, by our DFT code, of the elements, the host and any competing phases, each relaxed within its symmetry and searched for lower magnetic states in small cells. Those phases were picked from lists of known and predicted crystals by earlier calculations and learned potentials' estimates, so one may have been missed. Unmeasured cells that seem to be only the host with a little of the guest weren't counted.", "The formation energy depends only on the difference between the two chemical potentials, and other pairs may give the same."], "on HSE06": ["Our DFT code then relaxed the perfect cell and three of the defect's structures in HSE06, on the same lattice. The perfect cell's atoms hardly moved. The valence-band top and the gap of 2.27 eV are HSE06's by our DFT code for the crystal's own cell, whose atoms were relaxed likewise, but on a k-mesh and with its symmetry kept. That hardly changed the gap.", "At each structure's end our DFT code searched for a lower electronic state, with the net spin free. The atoms were held in that search, so it can miss a state that is lower only once they have moved. For the states that count it found none more than 0.03 eV lower.", "With r²SCAN, VASP also relaxed the states that are stable or nearly so in a larger supercell, of 96 atoms whose images lie 13.9 Å apart, and corrected them likewise. That changed their energies by +0.03 eV at +1, +0.07 eV at 0 and +0.03 eV at −1. HSE06 wasn't run in that cell, and its energies at those charges are given the same changes. Any other charge takes the change of the nearest one that was repeated.", "The defect is neutral at every Fermi level, with no level found in the gap. No positive state was found to be stable in the gap (though the crossing (+1/0) lies only 0.27 eV inside the valence band). No negative state was found to be stable in the gap.", "Counting from the valence-band top, the study from r²SCAN's energies, in the same gap, has (+1/0) at 0.36 eV.", "At a charge of 0, with one unpaired electron and 99% of the atoms' spin on one Ce, it has 4 P at 2.75 Å, where Al had 4 P at 2.39 Å.", "In HSE06 some of the charge is in a band at a charge of −1, so that state is left out.", "The defect's own relaxation in HSE06 gained 0.08 eV at +1 and 0.01 eV at 0.", "Where Ce has a partly filled d or f shell, its levels are less sure, since its starting structures and spins come from semilocal functionals, and a hybrid too can misplace such a shell. Spin–orbit coupling is left out, though it is strong in the f shell of Ce."], "on DD-RSH-CAM": ["Our DFT code then relaxed the perfect cell and three of the defect's structures in DD-RSH-CAM, on the same lattice. The perfect cell's atoms moved by up to 0.01 Å, which gained 0.00 eV, and the defect's structures were given the same moves beforehand. The valence-band top and the gap of 2.38 eV are DD-RSH-CAM's by our DFT code for the crystal's own cell, whose atoms were relaxed likewise, but on a k-mesh and with its symmetry kept. That hardly changed the gap. DD-RSH-CAM's share of exact exchange falls from 100% at short range to 12% at long range, which is the inverse of the crystal's electronic permittivity, and is half way between at 0.4 Å.", "At each structure's end our DFT code searched for a lower electronic state, with the net spin free. The atoms were held in that search, so it can miss a state that is lower only once they have moved. For the states that count it found none more than 0.03 eV lower.", "With r²SCAN, VASP also relaxed the states that are stable or nearly so in a larger supercell, of 96 atoms whose images lie 13.9 Å apart, and corrected them likewise. That changed their energies by +0.03 eV at +1, +0.07 eV at 0 and +0.03 eV at −1. DD-RSH-CAM wasn't run in that cell, and its energies at those charges are given the same changes. Any other charge takes the change of the nearest one that was repeated.", "The defect is neutral at every Fermi level, with no level found in the gap. No positive state was found to be stable in the gap (though the crossing (+1/0) lies only 0.25 eV inside the valence band). No negative state was found to be stable in the gap.", "Counting from the valence-band top, the study from r²SCAN's energies, in HSE06's gap of 2.3 eV, has (+1/0) at 0.36 eV.", "At a charge of 0, with one unpaired electron and 99% of the atoms' spin on one Ce, it has 4 P at 2.76 Å, where Al had 4 P at 2.39 Å.", "In DD-RSH-CAM some of the charge is in a band at a charge of −1, so that state is left out.", "The defect's own relaxation in DD-RSH-CAM gained 0.17 eV at +1 and 0.00 eV at 0.", "Where Ce has a partly filled d or f shell, its levels are less sure, since its starting structures and spins come from semilocal functionals, and a hybrid too can misplace such a shell. Spin–orbit coupling is left out, though it is strong in the f shell of Ce."]}, "run_times": ["HSE06 single point, with a search for lower states, in our DFT code (48 atoms): 66 s on 8 vCPUs (AMD EPYC).", "HSE06 relaxation, with a search for lower states, in our DFT code, 4 runs (48 atoms): 31 to 1,740 s each on 8 vCPUs (AMD EPYC, Intel Xeon).", "HSE06 band edges of the host in our DFT code (4 atoms): 3 s on 16 vCPUs (AMD EPYC).", "HSE06 relaxation of the host's own cell in our DFT code (4 atoms): 10 s on 8 vCPUs (Intel Xeon).", "HSE06 band edges of the host in our DFT code (4 atoms): 5 s on 8 vCPUs (AMD EPYC).", "DD-RSH-CAM single point, with a search for lower states, in our DFT code (48 atoms): 85 s on 8 vCPUs (AMD EPYC).", "DD-RSH-CAM relaxation, with a search for lower states, in our DFT code, 4 runs (48 atoms): 56 to 1,946 s each on 8 vCPUs (AMD EPYC, Intel Xeon).", "DD-RSH-CAM band edges of the host in our DFT code (4 atoms): 5 s on 16 vCPUs (AMD EPYC).", "DD-RSH-CAM relaxation of the host's own cell in our DFT code (4 atoms): 28 s on 8 vCPUs (Intel Xeon).", "DD-RSH-CAM band edges of the host in our DFT code (4 atoms): 12 s on 8 vCPUs (Intel Xeon).", "HSE06 single point of a reference in our DFT code, 2 runs (1 atoms): 11 to 15 s each on 8 vCPUs (AMD EPYC).", "r²SCAN single point, with a search for lower states, in our DFT code, 3 runs (48 atoms): 45 to 255 s each on 8 vCPUs (Intel Xeon).", "r²SCAN single point of a reference in our DFT code, 2 runs (1 atoms): 7 to 9 s each on 8 vCPUs (Intel Xeon).", "G₀W₀ of the host in our DFT code (4 atoms): 7 s on 16 vCPUs (AMD EPYC).", "G₀W₀ of a doped supercell in our DFT code (48 atoms): 41 s on 16 vCPUs (Intel Xeon)."]}